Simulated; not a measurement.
{"subject": "Diffusion of one Au adatom on TiN(111), with a full layer of F in the places of the next N", "series": ["Adatoms on TiN(111), with a full layer of F in the places of the next N, in which the adatom changes"], "substrate": "The cell has Ti₄₈F₁₂N₃₆O₁₂ and one adatom, in 10.35 × 10.35 Å at 120°, and is 24.9 Å high. The slab was cut from the bulk crystal, with 7 atomic layers, of which 4 are Ti. The lowest 3 are held at the bulk's places. A held layer of O covers its back. Its lattice constants are r²SCAN+rVV10's. The full, ordered layer is an idealised ending. The clean slab was relaxed in each semilocal method, also from one random shake, which found nothing lower by over 0.02 eV.", "method": {"r²SCAN+rVV10": "Plane-wave PAW in the DFT code, with a cutoff of 570 eV (the middle of a smooth one), 3 × 3 k-points centred on Γ, Gaussian smearing of 0.15 eV extrapolated to zero, and a dipole correction. Sites and saddles were run without spin, unless a test of each found a lower magnetic state. Each site and saddle is converged to 0.03 eV/Å on DFT's own forces, and each saddle's DFT curvature along its path is negative or nearly zero, unless a doubt says otherwise. Forces had an SCF tolerance of 1e-6 eV an atom, which is looser than the default. Each energy had the default, and the program's search for lower electronic states.", "rev-vdW-DF2": "Converged in the same way in the same cell, with a cutoff of 510 eV. Its points began at r²SCAN+rVV10's, and it had no search of its own for other sites or paths.", "RPBE": "Converged in the same way in the same cell, with a cutoff of 510 eV. r²SCAN+rVV10's points didn't give its barriers, so it had a search of its own, from those paths.", "search": "The learned potential PET-MAD-S v1.6.0, corrected to this case's 24 r²SCAN+rVV10 points, proposed the structures. From 6 unlike places it found 4 sites and traced 6 paths between sites. Exchange with the surface's atoms isn't covered. Every energy here is DFT's, but which sites a saddle joins, and the stability of each point in other directions, rest on that corrected potential. Two uncorrected potentials also relaxed starts on and between the surface's caps. DFT tried 2 proposals of theirs, which gave no site under the lowest until then.", "left_out": "The energies have no zero-point or thermal part, and no spin–orbit coupling. The cell is neutral, and the surface has no defects but those named."}, "known_errors": ["Against 87 measured barriers on flat faces, mostly of metals, r²SCAN+rVV10's median error is 26% (0.08 eV), more often too high than too low, which misses our mark of 20%. Between cases that share an adatom or a substrate and differ by over 0.1 eV, it has the right order in 169 of 186 pairs, with a mean error of 47% of the mean difference. The measurements have errors too, and those of different laboratories sometimes differ severalfold. Only 9 of them aren't on metals (Ge(001), Si(001), TiO2(110), graphene), and there the median error is 31% (0.09 eV), or 26% in PBEsol.", "Against 26 measured adsorption energies of metal atoms, nearly all on metals, r²SCAN+rVV10's median error is 26% (0.53 eV; always guessing the measured median gives 15%), and it binds too strongly in 21. That misses our mark of 10%.", "A harder search from other starts, begun on another potential, was made for 19 random cases of this sort (4 slower ones, on the less symmetric faces above all, had not ended, and may do worse). It changed 1 of 18 barriers by over 0.03 eV (+0.12 eV), and 3 more had a value in only one of the searches. Rearranged structures are only met by chance, and it met one over 0.1 eV below the usual search's lowest in 4 of those cases. In one its lowest site was 0.1 eV (3%) lower.", "Thicker or wider slabs of this sort weren't tried with an adatom."], "meanings": "An adsorption energy is from the clean slab and the free atom, and is negative where the atom binds. A barrier for hopping is the highest saddle on the lowest route that was found from the adatom's lowest site to a copy of it, less that site's energy. A structure counts as rearranged, and not as a site, if an atom of the slab has left its place, or if the adatom lies over 2 Å below where it would touch the slab from above (by covalent radii). The capping F isn't counted in that height, so a site may lie between the caps or under them. At a site no such F has come off the slab.", "doubts": ["Some of these results are doubtful; see the notes after them."], "energies_eV": {"barrier for hopping, in the easiest direction": {"r²SCAN+rVV10": 0.165, "rev-vdW-DF2": 0.212, "RPBE": 0.001}, "adsorption energy": {"r²SCAN+rVV10": -0.508, "rev-vdW-DF2": -0.258, "RPBE": -0.071}, "adsorption energy in the rearranged structure": {"r²SCAN+rVV10": -1.223}}, "agreement_between_methods": ["The barrier for hopping spans 0.211 eV among these 3 methods, or 167% of their mean size.", "The adsorption energy spans 0.437 eV among these 3 methods, or 157% of their mean size.", "They agree on the sign of each energy that more than one of them gives."], "rates_per_second": {"about": "At 25, 100, 250 and 400 °C, for crossing one copy of that saddle from the site that its barrier counts from, by transition-state theory with no tunnelling or recrossing. Every method takes r²SCAN+rVV10's prefactors, which treat the adatom alone, on a held slab, as a quantum harmonic oscillator. The prefactors haven't been checked against measurements, and an error of 0.1 eV in a barrier changes a rate 49-fold at 25 °C and 5.6-fold at 400 °C.", "hopping, in the easiest direction": {"prefactor": "1.2e12, 1.2e12, 1.2e12, 1.2e12 (from vibrations of 1.6, 1.6 and 2.5 THz at the site, and 2.2 and 2.4 THz across the saddle)", "note": "The barrier is under 3 kT from 25 °C in RPBE, and from 400 °C in r²SCAN+rVV10. The motion is then no longer by separate hops, and the rate is only a scale.", "r²SCAN+rVV10": "2.0e9, 7.2e9, 3.1e10, 7.1e10", "rev-vdW-DF2": "3.2e8, 1.7e9, 1.1e10, 3.2e10", "RPBE": "1.2e12, 1.2e12, 1.2e12, 1.2e12", "fastest_over_slowest": "3.7e3, 7.1e2, 1.1e2, 38"}}, "routes_in_r²SCAN+rVV10": {"barrier for hopping, in the easiest direction": "Routes of this height span the whole plane. On the corrected potential one of them has 2 moves, of 1.7 and 1.7 Å, and advances by (2.6, -1.5) Å."}, "sites_and_saddles_in_r²SCAN+rVV10": {"lowest site": {"nearest_neighbours_A": "1 Ti at 2.66", "height_over_the_clean_slab's_outermost_atom_A": 1.71, "most_displaced_atom_of_the_slab": "F, by 0.34 Å", "adatom's_Bader_charge_e": -0.4, "adatom's_Hirshfeld_moment_muB": -0.04, "cell's_moment_muB": 0.36, "change_in_the_work_function_eV": 0.83, "atoms_around_the_adatom_A": "Au 0.00 0.00 0.00; Ti 0.00 0.00 -2.66; F -1.03 -1.78 -1.76; F -1.03 1.79 -1.76; F 2.06 0.00 -1.76; F -3.47 0.00 -1.69; F 1.74 -3.01 -1.69; F 1.74 3.01 -1.69"}, "saddle of the hop": {"energy_over_the_lowest_site_eV": 0.165, "nearest_neighbours_A": "2 F at 2.58, 1 Ti at 2.78", "height_over_the_clean_slab's_outermost_atom_A": 1.68, "most_displaced_atom_of_the_slab": "F, by 0.41 Å", "adatom's_Bader_charge_e": -0.4, "adatom's_Hirshfeld_moment_muB": 0.0, "change_in_the_work_function_eV": 0.78, "adatom's_rough_share_of_the_motion_along_the_path": 0.81, "atoms_around_the_adatom_A": "Au 0.00 0.00 0.00; F 0.24 -1.90 -1.73; F 0.24 1.90 -1.73; Ti 0.90 0.00 -2.63; F -2.57 0.00 -1.66; F 2.88 0.00 -1.73; Ti -1.46 -1.40 -2.84; Ti -1.46 1.40 -2.84; N -0.62 0.00 -4.04"}, "other site 1": {"energy_over_the_lowest_site_eV": 0.072, "nearest_neighbours_A": "3 F at 2.59, 1 Ti at 2.98, 2 Ti at 2.99", "height_over_the_clean_slab's_outermost_atom_A": 1.48, "most_displaced_atom_of_the_slab": "F, by 0.40 Å", "adatom's_Bader_charge_e": -0.4, "adatom's_Hirshfeld_moment_muB": 0.0, "change_in_the_work_function_eV": 0.54, "atoms_around_the_adatom_A": "Au 0.00 0.00 0.00; F -2.12 0.00 -1.49; F 1.06 1.84 -1.49; F 1.06 -1.84 -1.49; Ti -0.78 -1.36 -2.54; Ti -0.78 1.36 -2.54; Ti 1.57 0.00 -2.54; F -1.74 3.01 -1.54; F -1.74 -3.01 -1.54; F 3.47 0.00 -1.54; N 0.00 0.00 -3.84"}, "rearranged structure": {"energy_over_the_lowest_site_eV": -0.715, "nearest_neighbours_A": "1 Ti at 2.58, 1 F at 2.67, 2 Ti at 2.82", "height_over_the_clean_slab's_outermost_atom_A": 1.0, "most_displaced_atom_of_the_slab": "F, by 2.18 Å, with its neighbours 1 Ti at 1.95, 2 Ti at 2.16 Å", "adatom's_Bader_charge_e": -0.5, "adatom's_Hirshfeld_moment_muB": 0.0, "change_in_the_work_function_eV": 0.2, "atoms_around_the_adatom_A": "Au 0.00 0.00 0.00; Ti 0.67 -1.16 -2.21; F -1.26 2.18 -0.89; Ti -1.90 0.47 -2.04; Ti 0.54 1.88 -2.04; F 2.50 -1.27 -1.03; F -0.15 -2.80 -1.03; F -2.79 -1.30 -1.07; F 2.52 1.77 -1.06; F -3.33 1.15 -0.72; F 0.67 3.46 -0.72; N 1.50 0.35 -3.28; N -1.05 -1.12 -3.28; N -1.03 1.79 -3.37; Ti -1.85 -2.68 -2.28; Ti 3.25 0.26 -2.28"}}, "in_the_other_searches": {"RPBE": {"lowest site": {"nearest_neighbours_A": "1 F at 4.07, 1 F at 4.09, 1 F at 4.24, 1 F at 4.87", "size_of_the_adatom's_moment_muB": 0.84}, "saddle of the easiest hop": {"nearest_neighbours_A": "1 F at 4.20, 1 F at 4.25, 1 F at 4.44, 1 F at 4.94", "size_of_the_adatom's_moment_muB": 0.85}}}, "clean_surface": {"work_function_eV": {"r²SCAN+rVV10": 4.28, "rev-vdW-DF2": 4.67, "RPBE": 4.54}, "top_layer's_d_band_centre_from_the_Fermi_level_eV": {"r²SCAN+rVV10": {"Ti": 0.63}}}, "free_atom": {"moment_muB": {"r²SCAN+rVV10": 1.0, "rev-vdW-DF2": 1.0, "RPBE": 1.0}}, "notes_on_the_results": {"doubts": ["The search in RPBE ended with a site or path that DFT hadn't converged and that might change a barrier.", "The search met a structure in which the atom has gone beneath the surface, or displaced or reacted with its atoms, and which is 0.71 eV lower in r²SCAN+rVV10. So any barriers are those of a metastable adatom, and the barrier to that structure, which wasn't calculated, may be lower.", "The separate search in RPBE gave a lower barrier for hopping in the easiest direction. Its saddle isn't quite r²SCAN+rVV10's, so the difference may be a missed path's, and not the functional's."]}, "run_times": ["r²SCAN+rVV10 relaxation of a clean slab (108 atoms): 615 s on 16 vCPUs (AMD EPYC).", "search for sites and paths on the learned potential PET-MAD-S v1.6.0 (109 atoms): 155 s on 8 vCPUs (AMD EPYC).", "r²SCAN+rVV10 single points that steer the search in the DFT code, 5 runs (109 atoms): 12 to 21 s each on one H100.", "search for sites and paths on the learned potential PET-MAD-S v1.6.0, corrected to the DFT points so far, 11 runs (109 atoms): 223 to 819 s each on 8 vCPUs (AMD EPYC, Intel Xeon).", "r²SCAN+rVV10 points that settle a minimum, and its search for lower states, in the DFT code, 5 runs (109 atoms): 62 to 150 s each on one H100.", "r²SCAN+rVV10 points that settle a saddle, and its search for lower states, in the DFT code (109 atoms): 78 s on one H100.", "search for sites between the caps, on the learned potential PET-MAD-S v1.6.0 (109 atoms): 69 s on 16 vCPUs (AMD EPYC).", "search for sites between the caps, on the learned potential PET-OMAD-S v1.0.0 (109 atoms): 48 s on 16 vCPUs (AMD EPYC).", "r²SCAN+rVV10 single point of a clean slab, with the search for lower states, in the DFT code (108 atoms): 613 s on 16 vCPUs (AMD EPYC).", "r²SCAN+rVV10 states of a free atom in the DFT code (1 atoms): 41 s on 8 vCPUs (AMD EPYC).", "r²SCAN+rVV10 single points for the adatom's vibrations in the DFT code, 2 runs (109 atoms): 29 to 54 s each on one H100.", "rev-vdW-DF2 relaxation of a clean slab, 2 runs (108 atoms): 41 to 285 s each on 16 vCPUs (AMD EPYC).", "rev-vdW-DF2 single point of a clean slab, with the search for lower states, in the DFT code (108 atoms): 246 s on 16 vCPUs (AMD EPYC).", "rev-vdW-DF2 states of a free atom in the DFT code (1 atoms): 26 s on 8 vCPUs (AMD EPYC).", "rev-vdW-DF2 points that settle a minimum, and its search for lower states, in the DFT code, 3 runs (109 atoms): 61 to 143 s each on one H100.", "rev-vdW-DF2 points that settle a saddle, and its search for lower states, in the DFT code (109 atoms): 49 s on one H100.", "RPBE relaxation of a clean slab, 2 runs (108 atoms): 29 to 284 s each on 16 vCPUs (AMD EPYC).", "RPBE single point of a clean slab, with the search for lower states, in the DFT code (108 atoms): 239 s on 16 vCPUs (AMD EPYC).", "RPBE states of a free atom in the DFT code (1 atoms): 12 s on 8 vCPUs (AMD EPYC).", "RPBE points that settle a minimum, and its search for lower states, in the DFT code, 6 runs (109 atoms): 37 to 173 s each on one H100.", "RPBE points that settle a saddle, and its search for lower states, in the DFT code, 13 runs (109 atoms): 71 to 385 s each on one H100.", "RPBE single points that steer the search in the DFT code, 7 runs (109 atoms): 14 to 30 s each on one H100.", "search for sites and paths on the learned potential PET-OMat-S v1.0.0, corrected to the DFT points so far (109 atoms): 3,066 s on 8 vCPUs (Intel Xeon)."]}